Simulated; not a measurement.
{"formula": "GaRhTaO6", "space_group": "P4_2nm", "property": "Bader charges", "method": {"name": "r²SCAN, with Bader's analysis of the density", "program": "our DFT code", "known_error": "In our tests on over 100 crystals, our DFT code's and VASP's mean charges of an element differed by 0.01 e in the median, and by about 0.3 e at most, in perchlorates, where our DFT code's match a calculation with all the electrons."}, "notes": ["A Bader charge is not an oxidation state: in a salt it's usually smaller, and in an alloy it also counts how the atoms share the space.", "Our own script averages the atoms' charges, and gives any maximum of the density on a bond between two like atoms of a non-metal or metalloid to those atoms.", "The values leave out spin–orbit coupling.", "The remaining notes are on the crystal's structure and ground state.", "The magnetic orders were compared without spin–orbit coupling, which is strong on Rh, and can change which is lowest.", "r²SCAN can choose the wrong magnetic order, or give one to a crystal that really has none."], "caution": "The crystal's structure or ground state is in some doubt; see the notes after the results.", "values": {"mean_charges_e": {"Ga": 2.05, "Rh": 1.7, "Ta": 3.05, "O": -1.13}, "mean_basin_volumes_Å3": {"Ga": 6.9, "Rh": 10.8, "Ta": 9.0, "O": 11.7}}, "structure": {"cell": {"a": 4.605, "c": 9.118}, "sites": [["Ga", "2a", 0, 0, 0], ["Rh", "2a", 0, 0, 0.3331], ["Ta", "2a", 0, 0, 0.6615], ["O", "4c", 0.1948, 0.1948, 0.1665], ["O", "4c", 0.1981, 0.1981, 0.8322], ["O", "4c", 0.2012, 0.2012, 0.5035]], "relaxed_in": "r²SCAN", "starting_structure": "a calculated one from the Alexandria database"}, "ground_state": {"method": "r²SCAN", "program": "our DFT code", "energy_above_hull_meV_per_atom": 79, "magnetic_order": "antiferromagnetic"}, "notes_on_the_results": {"notes": ["The remaining notes are on the crystal's structure and ground state.", "Without a U, the gap in r²SCAN of a compound with moments on an open d shell can be several times too narrow."]}, "run_times": {"this_property": ["Our DFT code, r²SCAN single point with Bader charges (36 atoms, 243 k-points, spin-polarised): 54 s on 16 vCPUs (AMD EPYC)."]}}